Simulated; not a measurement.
{"material": "amorphous SiO₂/largely crystalline HfO₂ with an oxide layer of 75% Ta and 25% V", "family": "dipole layers between amorphous silica and largely crystalline hafnia", "design": {"dopant": "Ta", "codopant": "V", "share": 25}, "added_cations_1e14_per_cm2": {"Ta": 5.44, "V": 1.81}, "method": "Learned potentials made this structure. NEP89 quenched the two films, and PET-MAD relaxed them, and then, with every mass set to 25 u, melted the middle of the stack at 5000 K, held it at 3200 K for 4.5 ps, cooled it to 1400 K in 9 ps and then to 100 K, and relaxed it. r²SCAN at 500 eV (PAW, Γ point, dipole correction) then relaxed it for up to 12 steps, towards 0.12 eV/Å. Atoms tagged 0 stayed where the potentials put them, and those tagged 2 moved as one body. The undoped stacks' and crystalline oxides' values were calculated beforehand in the DFT code, with the same PAW files. A threshold shift is the vacuum step of a blank, which is the same stack with a layer of HfO₂, less this stack's.", "check_against_measurements": "This method missed its check: for six elements, differences between mean shifts were 0.32 V off, where 0.25 was allowed and predicting no change gives 0.44. That supports a large change's direction, and not its size. The other quantities are unchecked. No measured shift was compared for V.", "limits": "There is no silicon channel, gate metal or fixed charge, and the layer was put at the interface by hand. The potentials have no explicit long-range electrostatics. PET-MAD's energies favour large dipoles more than r²SCAN's do, so it probably exaggerates differences between layers. The slab's free faces can set its gap. The melt's height is fixed by an assumed volume for each oxide, which the added thickness mostly repeats.", "note": "This is one small glass. Its step scatters from glass to glass by 0.6 to 1.2 V, depending on the layer, so only the mean of many is a prediction. A state's shares are as the DFT code divides it among the atoms, and another division would give other shares.", "zero_of_the_shifts": "The blank only adds HfO₂ to HfO₂, which should shift nothing, yet its vacuum step lies 0.26 ± 0.05 V from that of the stack with no layer, for an unknown cause. So the zero of these shifts is unsure by about that much, and those from the blank were mostly more negative than the measured ones. This layer's mean shift is negative from the blank and positive from the stack with no layer, so the calculation doesn't show which way it moves a threshold.", "threshold_shift_of_all_cells_V": {"mean": -0.199, "standard_error": 0.051, "cells": 126, "mean_from_the_stack_with_no_layer": 0.058}, "r2SCAN": {"vacuum_step_hafnia_less_silica_eV": -0.993, "slab_gap_eV": 1.674, "highest_filled_state_shares": {"Si": 0.0, "O": 0.96, "Hf": 0.04, "Ta": 0.0, "V": 0.0}, "lowest_empty_state_shares": {"Si": 0.0, "O": 0.24, "Hf": 0.02, "Ta": 0.03, "V": 0.71}, "threshold_shift_V": -0.848, "largest_force_left_eV_per_angstrom": 0.086, "dopants": {"Ta": {"effective_coordination_number": 4.79, "oxygen_bond_angstrom": 1.925, "share_of_its_oxygens_on_Si": 0.12, "share_of_its_oxygens_on_Hf": 0.54}, "V": {"effective_coordination_number": 4.44, "oxygen_bond_angstrom": 1.783, "share_of_its_oxygens_on_Si": 0.0, "share_of_its_oxygens_on_Hf": 0.64}}, "Si_O_Si_bridges": 46, "oxygens_on_one_Si": 4, "O_O_bonds": 0}, "structure_from_the_learned_potentials": {"cell_angstrom": [10.5, 10.5, 30.0], "elements": "Si O O O O Si Si O O O Si O Si O O Si Si O Si Si O O O O O O O Si O O Si O O O O O O O Si O Si Si O O Si O Si O O O O Si O O O O Si O O O Si O O Si O O Si O O Si Si Si O O O O Hf O O Hf Hf O O O O O Hf O O O O O Hf O O O Hf O O O O O O Hf O O Hf Hf Hf O O O O O Hf O O Hf Hf Hf O O Hf O O Hf O O O O Hf Hf O O Hf O Hf O Hf Hf O Hf Hf O Ta O V O Ta O Ta Ta O O O O V Ta O O O O O O O Ta O O O O O O", "tags": "1111101001001000110101010100110100111100100110101001001000011110010110111121112112111211121211222122111121221212211111122222212121221122221222221111111111111111111111111111", "positions_angstrom": [[6.721, 3.362, 12.336], [8.378, 9.861, 12.649], [2.013, 8.198, 11.247], [7.273, 10.044, 14.873], [8.087, 4.204, 12.643], [1.683, 9.349, 5.973], [9.114, 7.008, 9.648], [3.358, 4.165, 8.568], [4.925, 0.256, 5.73], [8.705, 8.485, 10.276], [9.61, 0.079, 6.157], [5.833, 0.377, 8.197], [3.031, 1.842, 11.479], [0.012, 7.313, 8.849], [5.95, 8.423, 5.401], [5.747, 9.278, 8.467], [8.284, 2.226, 10.08], [2.091, 3.106, 11.855], [7.364, 8.308, 6.245], [5.328, 1.027, 13.101], [2.105, 6.207, 7.816], [0.192, 4.721, 12.453], [8.967, 1.576, 5.979], [6.611, 2.018, 13.282], [4.511, 8.769, 7.521], [5.715, 8.81, 10.04], [7.072, 8.589, 7.828], [4.584, 9.181, 5.927], [9.399, 3.328, 10.567], [2.454, 0.369, 11.862], [1.116, 0.447, 8.278], [4.266, 2.065, 12.462], [8.209, 4.13, 6.669], [3.106, 8.949, 5.249], [8.594, 7.87, 14.649], [2.73, 5.761, 12.304], [8.676, 0.698, 10.479], [5.57, 10.375, 11.998], [8.014, 2.541, 6.901], [8.266, 6.064, 8.569], [7.731, 8.925, 13.78], [0.682, 6.831, 7.444], [0.907, 7.991, 6.366], [7.701, 0.836, 18.556], [5.636, 8.795, 11.694], [1.533, 2.036, 8.263], [9.06, 9.801, 11.208], [8.243, 2.182, 8.473], [1.491, 5.049, 10.167], [2.145, 10.183, 7.284], [6.48, 2.259, 6.493], [1.536, 9.739, 11.156], [10.131, 0.107, 7.714], [10.202, 5.732, 6.788], [5.493, 4.406, 12.655], [7.892, 6.78, 6.076], [8.597, 5.654, 7.02], [3.987, 2.076, 7.303], [8.492, 9.428, 5.837], [9.126, 6.026, 10.932], [1.624, 4.639, 11.74], [3.635, 6.502, 9.958], [6.9, 2.767, 10.8], [5.31, 1.259, 6.934], [0.48, 10.253, 5.278], [3.48, 1.92, 9.932], [3.064, 2.584, 8.501], [1.382, 10.233, 9.653], [4.37, 7.869, 12.101], [2.675, 5.5, 9.136], [3.175, 7.094, 11.402], [9.296, 4.576, 11.629], [6.542, 3.647, 16.85], [4.998, 5.617, 18.785], [1.902, 9.302, 22.937], [10.305, 1.2, 18.313], [6.946, 9.424, 19.28], [5.789, 0.874, 16.674], [8.901, 9.302, 22.935], [1.9, 5.142, 16.705], [1.791, 6.629, 20.561], [3.653, 8.976, 24.749], [3.503, 1.531, 16.597], [3.648, 4.015, 17.215], [2.04, 2.547, 18.982], [1.898, 1.33, 22.735], [8.838, 4.485, 20.361], [0.094, 5.297, 21.152], [1.88, 8.042, 18.958], [5.402, 4.051, 22.935], [5.098, 2.646, 18.702], [8.902, 4.054, 22.939], [3.621, 9.227, 19.536], [4.854, 3.149, 15.091], [3.651, 1.283, 24.69], [0.15, 6.536, 24.7], [3.653, 10.415, 23.219], [1.969, 5.242, 18.912], [7.152, 6.534, 24.695], [1.903, 4.054, 22.934], [0.458, 7.97, 21.085], [0.263, 0.351, 21.102], [3.122, 0.002, 20.977], [5.737, 1.746, 20.549], [0.154, 3.724, 24.748], [3.654, 7.706, 20.833], [5.401, 7.83, 24.325], [0.151, 10.417, 23.22], [5.437, 6.626, 20.57], [7.15, 3.724, 24.751], [8.915, 9.422, 19.872], [0.151, 8.978, 24.748], [8.899, 1.33, 22.739], [3.799, 2.581, 20.845], [3.607, 4.076, 19.386], [0.585, 3.542, 16.935], [6.948, 7.976, 20.746], [8.965, 1.022, 20.33], [9.086, 7.644, 20.813], [8.901, 7.83, 24.326], [8.903, 6.582, 22.741], [3.653, 6.534, 24.697], [5.401, 2.579, 24.325], [5.399, 1.329, 22.739], [0.151, 1.284, 24.692], [1.883, 1.531, 20.764], [7.15, 8.976, 24.75], [7.075, 5.285, 21.105], [5.399, 6.577, 22.742], [2.421, 9.188, 15.435], [8.902, 2.579, 24.325], [1.901, 7.831, 24.329], [7.569, 2.692, 20.547], [7.142, 0.225, 21.103], [0.152, 5.169, 23.226], [5.403, 9.301, 22.933], [3.652, 5.168, 23.224], [7.152, 1.283, 24.696], [8.946, 7.34, 16.5], [7.152, 5.166, 23.223], [1.9, 6.582, 22.744], [1.902, 2.579, 24.321], [7.153, 10.417, 23.222], [3.651, 3.725, 24.749], [4.38, 4.674, 14.256], [8.606, 1.922, 16.015], [0.326, 2.732, 18.46], [2.955, 9.826, 17.723], [5.209, 6.849, 17.138], [5.23, 0.06, 19.496], [7.563, 0.389, 16.591], [8.334, 3.707, 16.677], [7.766, 9.108, 17.341], [0.073, 9.762, 11.745], [3.66, 5.259, 21.06], [0.546, 6.63, 16.59], [4.733, 2.657, 16.945], [1.608, 8.321, 17.054], [3.107, 6.835, 16.89], [6.663, 8.145, 12.794], [5.275, 8.084, 18.826], [9.05, 3.727, 18.44], [2.583, 4.782, 14.809], [5.14, 5.936, 15.343], [10.366, 8.911, 16.922], [3.954, 10.132, 15.988], [5.046, 8.632, 16.314], [8.947, 6.301, 19.38], [7.028, 6.732, 17.114], [4.602, 0.293, 14.334], [8.843, 5.292, 15.914], [10.334, 2.781, 20.318]]}, "structure_after_r2SCAN": {"cell_angstrom": [10.5, 10.5, 30.0], "elements": "Si O O O O Si Si O O O Si O Si O O Si Si O Si Si O O O O O O O Si O O Si O O O O O O O Si O Si Si O O Si O Si O O O O Si O O O O Si O O O Si O O Si O O Si O O Si Si Si O O O O Hf O O Hf Hf O O O O O Hf O O O O O Hf O O O Hf O O O O O O Hf O O Hf Hf Hf O O O O O Hf O O Hf Hf Hf O O Hf O O Hf O O O O Hf Hf O O Hf O Hf O Hf Hf O Hf Hf O Ta O V O Ta O Ta Ta O O O O V Ta O O O O O O O Ta O O O O O O", "tags": "1111101001001000110101010100110100111100100110101001001000011110010110111121112112111211121211222122111121221212211111122222212121221122221222221111111111111111111111111111", "positions_angstrom": [[6.761, 3.295, 12.318], [8.419, 9.857, 12.627], [2.132, 8.213, 11.186], [7.255, 9.915, 14.804], [8.119, 4.152, 12.627], [1.683, 9.349, 5.973], [9.116, 6.997, 9.648], [3.358, 4.165, 8.568], [4.925, 0.256, 5.73], [8.691, 8.472, 10.255], [9.61, 0.079, 6.157], [5.833, 0.377, 8.197], [3.056, 1.831, 11.473], [0.012, 7.313, 8.849], [5.95, 8.423, 5.401], [5.747, 9.278, 8.467], [8.349, 2.198, 10.074], [2.171, 3.131, 11.864], [7.364, 8.308, 6.245], [5.376, 0.957, 13.079], [2.105, 6.207, 7.816], [0.217, 4.702, 12.45], [8.967, 1.576, 5.979], [6.654, 1.956, 13.275], [4.511, 8.769, 7.521], [5.71, 8.772, 10.015], [7.072, 8.589, 7.828], [4.584, 9.181, 5.927], [9.447, 3.324, 10.544], [2.422, 0.386, 11.863], [1.116, 0.447, 8.278], [4.322, 1.992, 12.419], [8.209, 4.13, 6.669], [3.106, 8.949, 5.249], [8.662, 7.784, 14.563], [2.764, 5.765, 12.302], [8.81, 0.687, 10.462], [5.65, 10.313, 11.974], [8.014, 2.541, 6.901], [8.266, 6.064, 8.569], [7.794, 8.846, 13.711], [0.682, 6.831, 7.444], [0.907, 7.991, 6.366], [7.696, 0.694, 18.464], [5.702, 8.736, 11.663], [1.533, 2.036, 8.263], [9.107, 9.767, 11.192], [8.243, 2.182, 8.473], [1.498, 5.063, 10.178], [2.145, 10.183, 7.284], [6.48, 2.259, 6.493], [1.565, 9.719, 11.144], [10.131, 0.107, 7.714], [10.202, 5.732, 6.788], [5.518, 4.322, 12.582], [7.892, 6.78, 6.076], [8.597, 5.654, 7.02], [3.987, 2.076, 7.303], [8.492, 9.428, 5.837], [9.147, 6.01, 10.931], [1.654, 4.646, 11.748], [3.68, 6.461, 9.953], [6.958, 2.687, 10.797], [5.31, 1.259, 6.934], [0.48, 10.253, 5.278], [3.484, 1.904, 9.92], [3.064, 2.584, 8.501], [1.364, 10.243, 9.657], [4.45, 7.811, 12.113], [2.675, 5.5, 9.136], [3.245, 7.078, 11.392], [9.324, 4.557, 11.622], [6.536, 3.487, 16.754], [4.971, 5.472, 18.676], [1.869, 9.14, 22.827], [10.298, 1.061, 18.171], [6.922, 9.272, 19.186], [5.782, 0.728, 16.597], [8.867, 9.14, 22.826], [1.862, 5.0, 16.627], [1.757, 6.482, 20.456], [3.619, 8.814, 24.64], [3.513, 1.394, 16.501], [3.613, 3.86, 17.124], [2.003, 2.415, 18.888], [1.865, 1.167, 22.626], [8.806, 4.339, 20.249], [0.077, 5.124, 21.038], [1.872, 7.894, 18.857], [5.368, 3.888, 22.826], [5.093, 2.524, 18.616], [8.869, 3.892, 22.829], [3.607, 9.063, 19.429], [4.835, 3.038, 15.004], [3.618, 1.121, 24.58], [0.117, 6.373, 24.591], [3.62, 10.253, 23.109], [1.946, 5.092, 18.802], [7.118, 6.372, 24.585], [1.869, 3.892, 22.824], [0.423, 7.804, 20.989], [0.234, 0.212, 21.0], [3.084, -0.164, 20.858], [5.707, 1.598, 20.452], [0.121, 3.562, 24.639], [3.628, 7.553, 20.733], [5.368, 7.667, 24.216], [0.117, 10.255, 23.11], [5.414, 6.474, 20.472], [7.117, 3.562, 24.641], [8.885, 9.281, 19.788], [0.117, 8.815, 24.639], [8.866, 1.168, 22.629], [3.767, 2.423, 20.75], [3.583, 3.921, 19.287], [0.505, 3.422, 16.831], [6.904, 7.842, 20.662], [8.928, 0.872, 20.254], [9.045, 7.51, 20.73], [8.867, 7.668, 24.217], [8.869, 6.419, 22.632], [3.62, 6.372, 24.588], [5.368, 2.416, 24.215], [5.366, 1.167, 22.63], [0.118, 1.122, 24.582], [1.863, 1.364, 20.657], [7.116, 8.813, 24.64], [7.041, 5.147, 20.995], [5.366, 6.415, 22.632], [2.42, 9.04, 15.331], [8.868, 2.416, 24.215], [1.867, 7.669, 24.22], [7.533, 2.547, 20.453], [7.107, 0.077, 20.999], [0.118, 5.007, 23.117], [5.369, 9.138, 22.824], [3.619, 5.005, 23.115], [7.119, 1.12, 24.587], [8.938, 7.211, 16.415], [7.119, 5.004, 23.114], [1.867, 6.419, 22.635], [1.868, 2.416, 24.212], [7.119, 10.254, 23.113], [3.618, 3.562, 24.64], [4.347, 4.554, 14.153], [8.599, 1.788, 15.899], [0.29, 2.591, 18.361], [2.933, 9.699, 17.626], [5.196, 6.705, 17.041], [5.21, -0.091, 19.404], [7.565, 0.269, 16.52], [8.334, 3.573, 16.558], [7.764, 8.963, 17.246], [0.109, 9.608, 11.738], [3.637, 5.1, 20.953], [0.52, 6.492, 16.507], [4.741, 2.533, 16.847], [1.599, 8.186, 16.946], [3.082, 6.682, 16.785], [6.779, 8.056, 12.682], [5.26, 7.932, 18.731], [9.001, 3.595, 18.334], [2.557, 4.632, 14.729], [5.106, 5.798, 15.255], [10.363, 8.783, 16.83], [3.943, 9.999, 15.903], [5.032, 8.493, 16.229], [8.92, 6.177, 19.283], [7.015, 6.58, 17.017], [4.609, 0.19, 14.266], [8.827, 5.163, 15.801], [10.273, 2.629, 20.192]]}, "run_times": ["melt and quench of 2 cells with the learned potential PET-MAD, 64 runs (172 atoms): 2,149 to 5,078 s each on 4 vCPUs (AMD EPYC, Intel Xeon).", "r²SCAN relaxation, 128 runs (172 atoms): 144 to 738 s each on 16 vCPUs (AMD EPYC, Intel Xeon).", "HSE06 single point, 4 runs (172 atoms): 580 to 1,245 s each on 16 vCPUs (AMD EPYC, Intel Xeon)."]}